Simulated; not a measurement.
{"formula": "Ca2MnRuO6", "space_group": "P2_1/m", "property": "magnetic ground state among collinear orders", "method": {"name": "r²SCAN+U (U = 1.7 eV on Mn)", "program": "dft", "known_error": "On oxides and halides with a U in our tests, it told rightly whether a magnet has a net moment or is an antiferromagnet in 158 of 184, missed measured ordered moments by 0.3 μB on average, and gave an order to 10 of 11 that really have none. Its competing phases and elements may have used any of our builds. Put on one zero, their energies agreed within 0.13 meV per atom in nine of ten, but about one magnetic run in fifty ended in another state."}, "notes": ["The moments are spins alone, and a site's is that within a sphere whose radius is about 0.4 of its atom's shortest bond. That holds only a third to three quarters of a 4d or 5d ion's spin.", "A label such as O1 counts that element's sites, in the structure's order.", "The polarisation is averaged over about 0.1 eV."], "caution": "Some of these results are doubtful; see the notes after them.", "structure": {"cell": {"a": 5.406, "b": 7.527, "c": 5.531, "beta": 92.14}, "sites": [["Ca", "2e", 0.02, 0.25, 0.5566], ["Ca", "2e", 0.4987, 0.25, 0.0479], ["Mn", "2a", 0, 0, 0], ["Ru", "2d", 0.5, 0, 0.5], ["O", "2e", 0.6007, 0.25, 0.4684], ["O", "2e", 0.9177, 0.25, 0.971], ["O", "4f", 0.206, 0.0477, 0.2939], ["O", "4f", 0.3098, 0.0492, 0.7823]], "relaxed_in": "r²SCAN+U (U = 1.7 eV on Mn)", "starting_structure": "a calculated one from the Open Quantum Materials Database"}, "values": {"magnetic_order": "ferrimagnetic", "kind_of_order_is_decided_in_this_method": false, "net_moment_μB_per_formula_unit": 1.0, "magnetisation_T": 0.1, "site_moments_μB": {"Mn": 3.29, "Ru": -1.42, "O1": -0.13, "O2": -0.05, "O3": -0.15, "O4": -0.15}, "spin_polarisation_at_fermi_level_percent": 100, "whole_band_gap_of_the_insulating_spin_eV": 1.96, "list_of_orders": [{"order": "the ground state's order (spins opposed in none of the Mn–Mn pairs at 3.74 Å, none of the Ru–Ru pairs at 3.74 Å, all of the Mn–Ru pairs at 3.79 Å and all at 4.02 Å)", "energy_meV_per_magnetic_atom": -77}, {"order": "spins opposed in all of the Mn–Mn pairs at 3.74 Å, all of the Ru–Ru pairs at 3.74 Å, all of the Mn–Ru pairs at 3.79 Å and all at 4.02 Å", "energy_meV_per_magnetic_atom": -76}, {"order": "spins opposed in half of the Mn–Mn pairs at 3.74 Å, half of the Ru–Ru pairs at 3.74 Å, all of the Mn–Ru pairs at 3.79 Å and all at 4.02 Å", "energy_meV_per_magnetic_atom": -75}, {"order": "parallel spins", "energy_meV_per_magnetic_atom": 0}]}, "ground_state": {"method": "r²SCAN+U", "program": "dft", "energy_above_hull_meV_per_atom": 7}, "notes_on_the_results": {"notes": ["By their coarse meshes of k-points, the list's energies can be several meV off.", "The crystal lies 7 meV per atom above another structure of this formula, one from the Materials Project in space group P2_1/c.", "The magnetic order is undecided, since the lowest states are too close to rank with confidence. One of them has opposed spins and no net moment, and the values are for another. Spins are parallel out to 3.76 Å, and opposed in all of the Mn–Ru pairs at 3.79 Å and in all at 3.94 Å. The pairs that O bridges at over 140° are Mn–O–Mn at 3.76 Å (152°), all parallel; Ru–O–Ru at 3.76 Å (146°), all parallel; and Mn–O–Ru at 3.79 Å (151°) and 3.94 Å (151°), all opposed.", "This is the lowest state found from 26 collinear starts. The list's distances and energies, per Mn or Ru atom, are from rougher runs with fewer k-points, on the structure relaxed from parallel spins. With the two compared states relaxed and with the full k-points, this state lies 88 meV per Mn or Ru atom below parallel spins. The list leaves out further states, from −54 up.", "The electrons with a U may settle in several states, and this is the lowest that a search found in this cell.", "It is a half-metal, with its gap in the minority spin.", "The crystal comes out as a metal with its U, which suits insulators: a U favours moments, and an order of charges or orbitals that would open a gap can be missed.", "The ground state leaves out spin–orbit coupling, which is strong on Ru, and can change or remove the moments, and with them the order and any gap."]}}